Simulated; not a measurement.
{"formula": "Cr2MnSi", "space_group": "Immm", "property": "magnetic ordering temperature, exchange couplings and magnons", "method": {"name": "r²SCAN linear response, with a classical Monte Carlo", "program": "The DFT code and UppASD 6.0.2"}, "notes": ["The spins are turned slightly, with all the electrons free to relax, and the energy is mapped on E = −Σ J e·e over pairs of unit vectors, so a positive J favours parallel spins.", "The model leaves out anisotropy, which can hold a collinear order against a small gain.", "The Curie–Weiss temperature is much rougher than an ordering temperature, and can have the wrong sign where couplings compete.", "A coupling's neighbours are the number of such pairs that an atom of its first site has, on average.", "The remaining notes are on the crystal's structure and ground state.", "r²SCAN puts the magnetic metals Cr, Fe and Co too low in energy beside many of their compounds, so one that has been made can seem unstable, most of all where that element is among its competing phases.", "r²SCAN can give a metal moments that are too large, or that the real one lacks, and can choose the wrong order."], "caution": "Some of these results are doubtful; see the notes after them.", "values": {"neel_temperature_K": 1230, "mean_field_temperature_K": 1760, "curie_weiss_temperature_K": -2190, "model_keeps_the_order": false, "magnon_bandwidth_meV": null, "mean_spins_with_what_they_induce_μB": {"Cr": 1.51, "Mn": 0.35}, "chief_couplings": [{"pair": "Cr–Cr", "distance_Å": 2.41, "neighbours": 4, "spins": "opposed", "J_meV": -105.1}, {"pair": "Cr–Cr", "distance_Å": 2.91, "neighbours": 2, "spins": "parallel", "J_meV": -26.5}, {"pair": "Cr–Cr", "distance_Å": 3.84, "neighbours": 2, "spins": "parallel", "J_meV": -6.1}, {"pair": "Cr–Cr", "distance_Å": 4.09, "neighbours": 1, "spins": "parallel", "J_meV": 16.8}, {"pair": "Cr–Cr", "distance_Å": 4.7, "neighbours": 8, "spins": "opposed", "J_meV": -5.6}, {"pair": "Cr–Mn", "distance_Å": 2.46, "neighbours": 2, "spins": "opposed", "J_meV": -8.7}, {"pair": "Cr–Mn", "distance_Å": 2.81, "neighbours": 2, "spins": "parallel", "J_meV": -6.3}, {"pair": "Cr–Mn", "distance_Å": 4.04, "neighbours": 4, "spins": "parallel", "J_meV": -3.3}, {"pair": "Mn–Mn", "distance_Å": 2.91, "neighbours": 2, "spins": "parallel", "J_meV": -5.3}]}, "structure": {"cell": {"a": 2.905, "b": 3.843, "c": 8.078}, "sites": [["Cr", "4i", 0, 0, 0.2465], ["Mn", "2b", 0, 0.5, 0.5], ["Si", "2d", 0.5, 0, 0.5]], "relaxed_in": "r²SCAN", "starting_structure": "a calculated one from the Alexandria database"}, "ground_state": {"method": "r²SCAN", "program": "dft", "energy_above_hull_meV_per_atom": 121, "magnetic_order": "antiferromagnetic"}, "notes_on_the_results": {"notes": ["In this calculation it is a metal.", "All of one atom's couplings add up to: Cr +461, Mn +3.85 meV. In such a sum each counts as positive where it favours this order. The model fades them out between 12 and 24 Å, and each sum is of the faded ones, though the chief couplings are given whole. In the model, parallel spins lie 384 meV per spin above this order, with the structure held.", "Cooled in UppASD, the model ends in a spiral or canted state, 0.41 meV per spin below this order. That gain is 0.3% of the cooled state's energy. In that state the Cr–Mn pairs at 2.46 Å that are opposed in this order have a mean cosine of −0.61, and the Cr–Mn pairs at 4.04 Å that are parallel in this order have a mean cosine of +0.62.", "In a classical Monte Carlo (UppASD) the cooled state orders at 1230 K, against 1760 K in mean field. That state isn't the collinear order that was calculated, but is nearly level with it and has no net moment either, so its temperatures are taken for the crystal's. Couplings that oppose this order cancel 31% of those that favour it. The Monte Carlo's figure is sensitive to errors in that share.", "The response is on a k-mesh of 1,000 points, with a smearing of 0.1 eV.", "A metal's distant couplings converge slowly. In our test on 142 metals of up to 16 atoms, by the force theorem, a k-mesh 1.5 times as fine, with the couplings faded out by 36 Å, changed the mean-field temperature by a median 1%. It changed those stiffnesses and magnon speeds that we would give as values by a median 3%, and one in ten by over 14%, and it reversed the order's stability against small turns in 9 of the metals."]}, "run_times": {"this_property": ["r²SCAN single point (8 atoms, 180 k-points, spin-polarised, light settings): 10 s on 4 vCPUs (Intel Xeon).", "r²SCAN single point with exchange couplings (8 atoms, 1,000 k-points, spin-polarised): 17 min on 4 vCPUs (Intel Xeon).", "UppASD, classical Heisenberg Monte Carlo temperature scan with the model's ground state (6 spins and 11,524 couplings per cell, supercells of some thousands of spins): 17 min on 4 vCPUs (AMD EPYC).", "Together these used 2.3 vCPU-hours."]}}